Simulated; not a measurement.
{"formula": "Li3IrF7", "space_group": "Cm", "property": "relaxed structure and formation energy", "method": {"name": "r²SCAN", "program": "Our DFT code, and our DFT code for spin–orbit coupling, in r²SCAN's locally collinear form", "known_error": "On oxides and halides in our tests, it missed measured formation enthalpies by 0.07 eV per atom and volumes by 1% on average. Its competing phases and elements may have used any of our builds. Put on one zero, their energies agreed within 0.13 meV per atom in nine of ten, but about one magnetic run in fifty ended in another state."}, "notes": ["A learned potential took the relaxation's first steps, and DFT finished it. No distortion of lower symmetry was looked for, except any that an order of spins or orbitals brings, so the crystal may be unstable against one.", "The values with spin–orbit coupling rest on a further run, with no atom moved and the spins started along c. All the others leave it out. In our tests on six compounds, our DFT code and VASP differed by 0.01 eV per atom on average in the coupling's effect on the formation energy.", "The hull is built from a list of measured and predicted phases of these elements, in the same method. Most of those were relaxed by a learned potential and then loosely by DFT, which in a few left the potential's cell as it was.", "In our tests the cohesive energies of 22 transition metals missed by 0.4 eV per atom on average, and a compound carries its elements' errors in proportion.", "A label such as Li1 counts that element's sites, in the structure's order.", "The formation energy is relative to bcc Li, fcc Ir and F₂ molecules.", "Our list of phases has no other structure of this formula, so none was compared.", "The magnetic orders were compared without spin–orbit coupling, which is strong on Ir, and can change which is lowest.", "r²SCAN can choose the wrong magnetic order, or give one to a crystal that really has none."], "caution": "Some of these results are doubtful; see the notes after them.", "values": {"formation_energy_eV_per_atom": -2.473, "energy_above_hull_meV_per_atom": 67, "cohesive_energy_eV_per_atom": 4.11, "band_gap_eV": 0.5, "gap_is_direct": true, "least_direct_gap_eV": 0.5, "density_g_per_cm3": 4.26, "volume_Å3_per_atom": 12.25, "magnetic_order": "ferromagnetic", "kind_of_order_is_decided_in_this_method": false, "net_moment_μB_per_formula_unit": 1.0, "formation_energy_with_spin_orbit_eV_per_atom": -2.504, "band_gap_with_spin_orbit_eV": 0.85, "dimensions_of_bonding": 3, "is_polar": true, "nearest_neighbours_Å": {"Li–F": 1.76, "Ir–F": 1.91}, "neighbours": {"Li1": "5 F (3 at 1.76 to 1.86 and 2 at 2.30 Å)", "Li2": "4 F (1 at 1.77, 2 at 1.94 and 1 at 1.97 Å) [LiF₄, with angles of 92 to 131°]", "Ir": "6 F at 1.91 to 1.97 Å [IrF₆ octahedron, angles 87 to 93°]", "F1": "3 Li (1 at 1.76 and 2 at 1.77 Å)", "F2 and F3": "1 Li at 1.84 to 1.86 Å and 1 Ir at 1.91 to 1.92 Å", "F4": "2 Li at 1.94 and 2.30 Å and 1 Ir at 1.95 Å", "F5": "2 Li at 1.94 and 1.97 Å and 1 Ir at 1.97 Å"}, "shortest_distances_of_other_pairs_Å": {"Li–Li": 2.77, "Li–Ir": 3.31}, "lowest_mixture_of_other_formulas": [{"formula": "Li2IrF6", "space_group": "P4_2/mnm", "share_of_atoms": 0.818, "formation_energy_eV_per_atom": -2.399, "structure_is_by_analogy": true}, {"formula": "LiF", "space_group": "Fm-3m", "share_of_atoms": 0.182, "formation_energy_eV_per_atom": -3.171, "structure_is_from": "the Materials Project"}], "energy_above_that_mixture_meV_per_atom": 67}, "structure": {"cell": {"a": 6.892, "b": 7.31, "c": 5.612, "beta": 107.6}, "sites": [["Li", "2a", 0, 0, 0], ["Li", "4b", 0.1032, 0.2244, 0.4172], ["Ir", "2a", 0.4762, 0, 0.8252], ["F", "2a", 0.021, 0, 0.3202], ["F", "2a", 0.2073, 0, 0.8553], ["F", "2a", 0.7393, 0, 0.7727], ["F", "4b", 0.0531, 0.3078, 0.0766], ["F", "4b", 0.3992, 0.1907, 0.5658]], "relaxed_in": "r²SCAN", "before_relaxation": {"source": "a calculated one from the Alexandria database", "space_group": "Cm", "cell": {"a": 7.077, "b": 7.513, "c": 5.64, "beta": 108.49}, "sites": [["Li", "2a", 0, 0, 0], ["Li", "4b", 0.1026, 0.223, 0.4331], ["Ir", "2a", 0.4794, 0, 0.8372], ["F", "2a", 0.0205, 0, 0.3262], ["F", "2a", 0.2131, 0, 0.8695], ["F", "2a", 0.7364, 0, 0.7739], ["F", "4b", 0.0599, 0.3117, 0.0906], ["F", "4b", 0.3988, 0.1885, 0.5771]]}}, "notes_on_the_results": {"notes": ["The lowest orders that were compared lie within 1 meV per magnetic atom of each other, so in this method the crystal would order only below about 10 K, if at all, unless other pairs of spins couple more strongly.", "Through its 5 F, Li1 shares edges with 2 Li, and corners with 4 Ir. Through its 4 F, Li2 shares an edge with 1 Li, and corners with 3 Li (Li–F–Li 125 to 136°) and 3 Ir. Through its 6 F, Ir shares corners with 10 Li.", "The magnetic order is undecided, since the lowest states are too close to rank with confidence.", "The band gap is direct, at the zone-boundary point k = (0, 0, 0.5). Both edges of the gap belong to the minority spin. The conduction bands are as low at Γ, to within 0.01 eV. Here k is in the reciprocal axes of the conventional cell.", "Without a U, the gap in r²SCAN of a compound with moments on an open d shell can be several times too narrow.", "Spin–orbit coupling takes its largest spin moment from 0.51 to 0.09 μB.", "The two runs' gaps are 0.87 eV with the coupling and 0.52 eV without it, and the gap that is given adds that change to the ground state's own. The spins' common axis was held where it started, and another may be lower in energy.", "With spin–orbit coupling, Ir's spin density can point many ways within each atom, and r²SCAN has no unique form for that. The run with it takes the locally collinear form, which follows the spin's direction at each point. The gap and Ir's spin can depend strongly on that choice, and on the code. The projected form, which is our DFT code's default and takes only the spin along one axis, tends to give narrower gaps, and the multicollinear form wider ones. None is known to be the most accurate. We haven't tested this form's energies or densities of states against another code."]}, "run_times": {"relaxation_and_ground_state": ["The learned potential PET-MAD, first guess at the structure, which DFT may not use (11 atoms): 10 s on 4 vCPUs (AMD EPYC).", "Our DFT code, r²SCAN single point, 6 runs (11 atoms): from 10 s (100 k-points, light settings) to 30 s (96 k-points, spin-polarised, light settings) on 4 vCPUs (Intel Xeon), summing to 1.8 min.", "Our DFT code, r²SCAN single point, 8 runs (spin-polarised): from 7 s (22 atoms, 48 k-points, light settings) to 20 s (11 atoms, 336 k-points) on 16 vCPUs, summing to 98 s.", "Our DFT code, r²SCAN relaxation (11 atoms, 144 k-points, spin-polarised, 7 steps): 19 s on 16 vCPUs (Intel Xeon).", "Our DFT code, r²SCAN single point with band energies, 2 runs (11 atoms, 288 k-points, spin-polarised): 12 s (bands at 21 k-points) and 26 s (bands at 269 k-points) on 16 vCPUs (Intel Xeon).", "Our DFT code, r²SCAN single point with band energies (11 atoms, 100 k-points, bands at 15 k-points, spin-polarised): 31 s on 4 vCPUs (Intel Xeon).", "Our DFT code, r²SCAN+SOC single point with band energies (11 atoms, 100 k-points, bands at 15 k-points, with a search for the band edges over many further k-points): 3.5 min on 4 vCPUs (Intel Xeon).", "Together these used 65 vCPU-minutes."]}}